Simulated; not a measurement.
{"formula": "C8H11Cl2NPtSe", "space_group": "P-1", "property": "relaxed structure and formation energy", "method": {"name": "r²SCAN+rVV10", "program": "dft", "known_error": "On molecular and organic crystals with hydrogen in our tests, none with a Hubbard U, it put 14 formation energies 0.1 eV per atom below their measured enthalpies, and made volumes 5% too small, on average. Its competing phases and elements may have used any of our builds. Put on one zero, their energies agreed within 0.13 meV per atom in nine of ten, but about one magnetic run in fifty ended in another state."}, "notes": ["The values with spin–orbit coupling rest on a further run, with no atom moved. All the others leave it out.", "The hull is built from a list of measured and predicted phases of these elements, in the same method. Most of those were relaxed by a learned potential and then loosely by DFT, which in a few left the potential's cell as it was.", "In our tests the cohesive energies of 22 transition metals missed by 0.4 eV per atom on average, and a compound carries its elements' errors in proportion.", "The formation energy leaves out zero-point energy, which matters with so much hydrogen, and in our tests those of compounds rich in N–H bonds lay 0.06 to 0.19 eV per atom below their measured enthalpies.", "The cohesive energy is relative to free atoms, and not to free molecules.", "An organic compound can lie far above the hull and still keep, since its bonds change only over high barriers.", "The groups are judged by their atoms' distances, and leave out bonds to metals.", "A label such as H1 counts that element's sites, in the structure's order.", "Our list of phases has no other structure of this formula, so none was compared.", "In a crystal of molecules, the gap in r²SCAN+rVV10 was typically 35 to 45% narrower than by G₀W₀ in our tests.", "With spin–orbit coupling a gap in r²SCAN+rVV10 is usually too narrow, so it needn't be nearer the real one than the gap without."], "structure": {"cell": {"a": 7.786, "b": 8.266, "c": 8.37, "alpha": 84.02, "beta": 87.61, "gamma": 86.13}, "sites": [["N", "2i", 0.25, 0.3233, -0.0081], ["H", "2i", 0.0403, 0.8829, 0.2095], ["H", "2i", -0.0003, 0.4053, 0.7001], ["H", "2i", 0.1239, 0.349, 0.9634], ["H", "2i", 0.1356, 0.8983, 0.6622], ["H", "2i", 0.1658, 0.1438, 0.1668], ["H", "2i", 0.216, 0.4802, 0.4836], ["H", "2i", 0.2493, 0.0678, -0.0127], ["H", "2i", 0.3238, 0.3293, 0.8873], ["H", "2i", 0.3462, 0.9705, 0.4451], ["H", "2i", 0.4621, 0.0052, 0.2106], ["H", "2i", 0.4531, 0.8542, 0.9444], ["Pt", "2i", 0.3238, 0.5003, 0.1232], ["C", "2i", 0.0549, 0.1474, 0.6958], ["C", "2i", 0.0771, 0.3106, 0.6445], ["C", "2i", 0.1529, 0.0259, 0.6243], ["C", "2i", 0.197, 0.3532, 0.5224], ["C", "2i", 0.268, 0.1553, 0.0738], ["C", "2i", 0.2729, 0.0669, 0.5011], ["C", "2i", 0.293, 0.2304, 0.4508], ["C", "2i", 0.4428, 0.1255, 0.1452], ["Se", "2i", 0.4714, 0.293, 0.2914], ["Cl", "2i", 0.1638, 0.6902, 0.9514], ["Cl", "2i", 0.4118, 0.7, 0.2714]], "relaxed_in": "r²SCAN+rVV10", "before_relaxation": {"source": "a measured one from the Crystallography Open Database", "space_group": "P-1", "cell": {"a": 7.94, "b": 8.291, "c": 8.559, "alpha": 83.7, "beta": 87.17, "gamma": 86.83}, "sites": [["N", "2i", 0.2478, 0.3238, 0.0001], ["H", "2i", 0.0169, 0.8762, 0.2259], ["H", "2i", 0.0212, 0.3899, 0.6881], ["H", "2i", 0.1391, 0.3465, 0.9769], ["H", "2i", 0.1421, 0.9225, 0.6629], ["H", "2i", 0.1752, 0.1397, 0.1597], ["H", "2i", 0.2147, 0.4646, 0.4825], ["H", "2i", 0.2502, 0.0797, 0.0014], ["H", "2i", 0.3089, 0.3282, 0.9085], ["H", "2i", 0.3369, 0.9906, 0.4557], ["H", "2i", 0.4429, 0.0207, 0.2058], ["H", "2i", 0.4781, 0.867, 0.9358], ["Pt", "2i", 0.3226, 0.5012, 0.1248], ["C", "2i", 0.0622, 0.1507, 0.6929], ["C", "2i", 0.0847, 0.3097, 0.6405], ["C", "2i", 0.156, 0.0309, 0.626], ["C", "2i", 0.2001, 0.3559, 0.5175], ["C", "2i", 0.2631, 0.1561, 0.0775], ["C", "2i", 0.2731, 0.0716, 0.5019], ["C", "2i", 0.2924, 0.2314, 0.4496], ["C", "2i", 0.4344, 0.1278, 0.1475], ["Se", "2i", 0.4653, 0.294, 0.2881], ["Cl", "2i", 0.1705, 0.6908, 0.9583], ["Cl", "2i", 0.4154, 0.6974, 0.2672]]}}, "values": {"formation_energy_eV_per_atom": -0.181, "energy_above_hull_meV_per_atom": 164, "cohesive_energy_eV_per_atom": 4.5, "band_gap_eV": 2.71, "gap_is_direct": false, "least_direct_gap_eV": 2.74, "density_g_per_cm3": 2.9, "volume_Å3_per_atom": 11.13, "magnetic_order": "none", "formation_energy_with_spin_orbit_eV_per_atom": -0.179, "band_gap_with_spin_orbit_eV": 2.57, "least_direct_gap_with_spin_orbit_eV": 2.59, "covalent_groups_of_non_metals_per_formula_unit": {"C8H11NSe": 1}, "dimensions_of_bonding": 0, "is_polar": false, "nearest_neighbours_Å": {"N–H": 1.02, "H–C": 1.08, "C–C": 1.39, "C–Se": 1.94, "N–Pt": 2.04, "Pt–Cl": 2.32}, "neighbours": {"N": "2 H at 1.02 and 1.03 Å (108° apart), 1 C at 1.48 Å and 1 Pt at 2.04 Å (C–N–Pt 115°)", "H1, H2, H4, H5, H6, H7, H9, H10 and H11": "1 C at 1.08 to 1.10 Å", "H3 and H8": "1 N at 1.02 to 1.03 Å, facing 1 Cl at 2.36 to 2.42 Å (N–H···Cl 145 to 155°)", "Pt": "1 N at 2.04 Å, 2 Cl at 2.32 and 2.34 Å and 1 Se at 2.37 Å [PtNCl₂Se square]", "C1, C2, C3, C4 and C6": "1 H at 1.08 to 1.09 Å and 2 C at 1.39 Å (C–C–C 119 to 120°)", "C5": "2 H at 1.09 and 1.10 Å (108° apart), 1 N at 1.48 Å and 1 C at 1.50 Å (N–C–C 110°)", "C7": "2 C at 1.39 Å (121° apart) and 1 Se at 1.94 Å", "C8": "2 H at 1.09 Å (110° apart), 1 C at 1.50 Å and 1 Se at 1.97 Å (C–C–Se 109°)", "Se": "2 C at 1.94 and 1.97 Å (98° apart) and 1 Pt at 2.37 Å", "Cl1 and Cl2": "1 Pt at 2.32 to 2.34 Å"}, "shortest_distances_of_other_pairs_Å": {"Pt–Pt": 3.36}, "lowest_mixture_of_other_formulas": [{"formula": "CH4", "space_group": "I-43m", "share_of_atoms": 0.365, "formation_energy_eV_per_atom": -0.258, "structure_is_from": "the Materials Project"}, {"formula": "C", "share_of_atoms": 0.26}, {"formula": "(NH4)2PtCl6", "space_group": "P2_1/c", "share_of_atoms": 0.177, "formation_energy_eV_per_atom": -0.754, "structure_is_by_analogy": true}, {"formula": "NH4Cl", "space_group": "P-43m", "share_of_atoms": 0.125, "formation_energy_eV_per_atom": -0.706, "structure_is_from": "the Materials Project"}, {"formula": "PtSe2", "space_group": "P-3m1", "share_of_atoms": 0.042, "formation_energy_eV_per_atom": -0.443, "structure_is_from": "the Materials Project"}, {"formula": "Pt5Se4", "space_group": "P2_1/c", "share_of_atoms": 0.031, "formation_energy_eV_per_atom": -0.362, "structure_is_from": "the Materials Project"}], "energy_above_that_mixture_meV_per_atom": 164}, "measured": ["Measured at an unlisted temperature: a = 7.940 Å, b = 8.291 Å, c = 8.559 Å, α = 83.70°, β = 87.17° and γ = 86.83° (Carland et al., CrystEngComm, 2005; COD 7238107). The relaxed volume is 4.4% smaller. In the measured cell, the relaxed fractional coordinates put every atom but H within 0.09 Å of its measured place, and every H within 0.24 Å. A measured place of H is often rough, above all where it was found with X-rays, which hardly see H and put it too near the atom that it is bonded to.", "Measured: volume 11.64 Å³/atom (293 K, diffraction)."], "notes_on_the_results": {"notes": ["DFT reaches this structure both by itself and after a learned potential has taken the relaxation's first steps. No distortion of lower symmetry was looked for, except any that an order of spins or orbitals brings, so the crystal may be unstable against one.", "The strongest bonds, judged by their lengths, form separate PtC₈NH₁₁SeCl₂ groups, and the shortest contact between those is H–H at 2.34 Å. Between atoms other than H it is N–Cl at 3.25 Å.", "The formation energy is relative to N₂ molecules, H₂ molecules, fcc Pt, graphite, trigonal Se and Cl₂ molecules.", "No moments survive from a start with parallel spins.", "The band gap is indirect, from the zone-boundary point k = (0.5, 0.5, 0) to the zone-boundary point k = (0.5, 0, 0.5). The least direct gap lies at the zone-boundary point k = (0.5, 0, 0.5). Here k is in the reciprocal axes of the conventional cell."]}, "run_times": {"relaxation_and_ground_state": ["The learned potential PET-MAD, first guess at the structure, which DFT may not use (48 atoms): 28 s on 4 vCPUs (Intel Xeon).", "r²SCAN+rVV10 single point, 3 runs (48 atoms): from 8 s (18 k-points) to 18 s (16 k-points, spin-polarised) on 16 vCPUs, summing to 40 s.", "r²SCAN+rVV10 relaxation, 4 runs (48 atoms): from 17 s (12 k-points, 8 steps) to 37 s (16 k-points, 13 steps) on 16 vCPUs, summing to 1.7 min.", "r²SCAN+rVV10 single point with band energies, 2 runs (48 atoms, 3×3×3 k-mesh): 14 s (bands at 39 k-points) and 25 s (bands at 89 k-points) on 16 vCPUs.", "r²SCAN+rVV10+SOC single point with band energies, 2 runs (48 atoms, 18 k-points): 24 s (bands at 14 k-points) and 26 s (with a search for the band edges over many further k-points) on 16 vCPUs (AMD EPYC).", "Together these used 64 vCPU-minutes."]}}